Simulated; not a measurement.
{"formula": "KAu2AsS4", "space_group": "I222", "property": "band gap", "method": {"name": "HSE06, without phonons or spin–orbit coupling, but for the values that name the coupling", "program": "dft", "known_error": "In our tests on 150 semiconductors to which it gave 1 to 4 eV, HSE06 missed the measured gap by 0.3 eV on average, and was up to about 1 eV too narrow in ionic ones."}, "notes": ["The change that spin–orbit coupling makes to the gap is from HSE06 made self-consistent with it.", "Coordinates of k are in the reciprocal axes of the conventional cell."], "values": {"band_gap_eV": 1.68, "gap_type": "direct", "valence_top_at": "zone-boundary point k = (0, 0, 1)", "conduction_bottom_at": "zone-boundary point k = (0, 0, 1)", "least_direct_gap_eV": 1.68, "band_gap_with_spin_orbit_eV": 1.65, "least_direct_gap_with_spin_orbit_eV": 1.65}, "structure": {"cell": {"a": 6.229, "b": 7.889, "c": 8.194}, "sites": [["K", "2a", 0, 0, 0], ["Au", "4j", 0, 0.5, 0.1799], ["As", "2c", 0, 0, 0.5], ["S", "8k", 0.1949, 0.1664, 0.3418]], "relaxed_in": "r²SCAN+rVV10", "starting_structure": "a calculated one from the Alexandria database"}, "ground_state": {"method": "r²SCAN+rVV10", "program": "dft", "energy_above_hull_meV_per_atom": 50, "band_gap_eV": 1.07, "band_gap_with_spin_orbit_eV": 1.04, "magnetic_order": "none"}, "run_times": {"this_property": ["HSE06 single point with band energies, 2 runs (8 atoms): 11 s (3×3×3 k-mesh, bands at 1 k-point) and 71 s (5×5×5 k-mesh, bands at 5 k-points) on 16 vCPUs (Intel Xeon).", "HSE06+SOC single point with band energies (8 atoms, 3×3×3 k-mesh, bands at 1 k-point): 82 s on 16 vCPUs (Intel Xeon).", "Together these used 44 vCPU-minutes."]}}